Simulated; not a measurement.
{"formula": "Ba3GaSn2O9", "space_group": "P-3m1", "property": "orbital make-up of the electronic states", "method": {"name": "r²SCAN, with Löwdin's projections of the states", "program": "our DFT code", "known_error": "In our tests on 61 crystals, our DFT code and VASP agreed within 0.05 eV on a centre and 1 point on a share nine times in ten, but another choice of orbitals often changes a share by 10 to 60% of itself, and typically moves a centre by 0.1 eV, or by 0.3 for an early metal's d and 0.7 for a metal's p."}, "notes": ["Our DFT code projects the states on free atoms' orbitals, made orthogonal by Löwdin's method, and our own script averages over energy, so counts and shares are approximate.", "A shell's centre is the mean energy of the middle 80% of its filled states, over all its element's atoms, and its marks are the means around their 10% and 90% points. Its count includes its share of the bonds, so a formally empty shell has one too.", "What a shell has below the lowest energy that is counted, as in the 2s bands of N, O and F, is left out, so its count can be short.", "Energies are from the Fermi level, and states are counted down to −12 eV, or −17 for Ba 5p, Ga 4s and Sn 5s. A shell may have gaps between its marks, so its centre is a mean and needn't be a level. Weight in a distant band can pull a mark far out, and the centre too.", "Densities of states are of both spins, and are converged to about 5%, except beside narrow peaks and in dips. Those at the Fermi level are averaged over about 0.1 eV, so beside a steep edge they take in its tail.", "The rest of the states lies in shells that aren't named, such as most elements' outer s, or in no orbital, as between the atoms. Most metals' empty p shells aren't projected on, so their neighbours' counts and shares take in part of that weight.", "The empty d shell of Ba is projected on for the shares, and not for the counts.", "The d shell of Ba is wide enough to take in part of the neighbours' states, so its weight at the Fermi level can be too high.", "These states are calculated without spin–orbit coupling, which would split Ba 5p and Sn 5p.", "The remaining notes are on the crystal's structure and ground state.", "r²SCAN can give a metal moments that are too large, or that the real one lacks, and can choose the wrong order."], "caution": "The crystal's structure or ground state is in some doubt; see the notes after the results.", "values": {"filled_shells": {"Ba 5p": {"electrons_per_atom": 5.9, "centre_eV": -10.06, "lower_mark_eV": -10.3, "upper_mark_eV": -8.8}, "Ga 4s": {"electrons_per_atom": 0.5, "centre_eV": -5.91, "lower_mark_eV": -9.7, "upper_mark_eV": -3.7}, "Ga 4p": {"electrons_per_atom": 0.8, "centre_eV": -3.5, "lower_mark_eV": -6.8, "upper_mark_eV": -1.6}, "Sn 5s": {"electrons_per_atom": 0.6, "centre_eV": -6.54, "lower_mark_eV": -8.2, "upper_mark_eV": -4.3}, "Sn 5p": {"electrons_per_atom": 0.9, "centre_eV": -3.78, "lower_mark_eV": -6.8, "upper_mark_eV": -1.6}, "O 2p": {"electrons_per_atom": 5.1, "centre_eV": -1.63, "lower_mark_eV": -4.8, "upper_mark_eV": -0.4}}, "states_at_the_fermi_level_per_eV_per_atom": 0.41, "mean_states_per_eV_per_atom_in_ranges_from_the_fermi_level": {"−1.5 to 0 eV": 1.15, "−0.3 to 0 eV": 0.73, "0 to 0.3 eV": 0.22, "0 to 1.5 eV": 0.045}, "shares_at_the_fermi_level_percent": {"O 2p": 96, "Ba 5d": 2, "the rest": 2}, "states_at_the_fermi_level_per_eV_per_atom_of_its_element": {"Ba 5d": 0.032, "Ga 4s": 0.0, "Ga 4p": 0.008, "Sn 5s": 0.0, "Sn 5p": 0.009, "O 2p": 0.66}}, "structure": {"cell": {"a": 5.784, "c": 7.102}, "sites": [["Ba", "1a", 0, 0, 0], ["Ba", "2d", "1/3", "2/3", 0.3375], ["Ga", "1b", 0, 0, 0.5], ["Sn", "2d", "1/3", "2/3", 0.8294], ["O", "3e", 0.5, 0, 0], ["O", "6i", 0.1639, 0.8361, 0.6633]], "relaxed_in": "r²SCAN", "starting_structure": "a calculated one from the Alexandria database"}, "ground_state": {"method": "r²SCAN", "program": "our DFT code", "energy_above_hull_meV_per_atom": 78, "magnetic_order": "ferromagnetic", "kind_of_order_is_decided_in_this_method": false}, "notes_on_the_results": {"notes": ["Within 1.5 eV of the Fermi level the density of states, per eV and atom and averaged over about 0.1 eV, is highest (1.48) at the lower end of that range. Within 1.5 eV of the Fermi level it is lowest (0.000) at +1.20 eV.", "The remaining notes are on the crystal's structure and ground state.", "The magnetic order is undecided, since a rougher run with opposed spins, which are slight within the atomic spheres, ended near or below parallel spins and wasn't followed up.", "The ground state's Fermi level lies about 0.2 eV below a gap of about 1.9 eV, with 1 hole between them for every 15 atoms. The crystal's carriers and moments are those of holes in its anions' p bands. A functional without exact exchange spreads such holes too far, and so can a hybrid on the same symmetric structure. A real crystal would probably trap them, on single anions or in bonds between two, and not be a magnetic metal."]}, "run_times": {"this_property": ["Our DFT code, r²SCAN single point with density of states, 2 runs (15 atoms, 245 k-points, 1,690-point k-mesh for the density of states, spin-polarised): 64 s each on 16 vCPUs (AMD EPYC).", "Of these, the runs added for the analysis of the shells (methods run: r²SCAN) used 17 vCPU-minutes.", "Of these, the runs added for the analysis of the Fermi level (methods run: r²SCAN) used 17 vCPU-minutes.", "A calculation may also rest on runs that weren't added for it."]}}